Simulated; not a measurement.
{"formula": "Na2PdH2", "space_group": "I4/mmm", "property": "electric field gradients and quadrupole couplings", "method": {"name": "r²SCAN", "program": "our DFT code", "known_error": "In our tests on 74 crystals, 83 quadrupole couplings of various elements lay typically 10% from the measured ones, and within 25% four times in five, though small ones can be far off."}, "notes": ["The gradients are for atoms at rest. Vzz is the tensor's principal value of largest size. A coupling is the size of eQVzz/h, for the isotope's tabulated quadrupole moment Q (Stone, IAEA, INDC(NDS)-0833, 2021).", "The gradient at Pd is what is left of large parts that cancel. In our repeats of gradients over 0.3 × 10²¹ V/m² that passed our other checks, our DFT code's and VASP's sizes differed by over a quarter at 3 of 36 sites of Pd and 12 of 55 of Pt.", "Our tests had no ²H."], "caution": "Some of these results are doubtful; see the notes after them.", "structure": {"cell": {"a": 3.541, "c": 11.252}, "sites": [["Na", "4e", 0, 0, 0.3602], ["Pd", "2a", 0, 0, 0], ["H", "4e", 0, 0, 0.1498]], "relaxed_in": "r²SCAN", "starting_structure": "a calculated one from the Materials Project"}, "values": {"sites": {"Na": {"Vzz_1e21_V_per_m2": 0.59, "asymmetry": 0.0, "Vzz_axis": "along c (towards a neighbouring H)", "isotope": "23Na", "quadrupole_coupling_size_MHz": 1.49, "highest_NQR_line_MHz": 0.745}, "Pd": {"Vzz_1e21_V_per_m2": -20.3, "asymmetry": 0.0, "isotope": "105Pd", "quadrupole_coupling_size_MHz": 324, "highest_NQR_line_MHz": 97.2}, "H": {"Vzz_1e21_V_per_m2": 0.86, "asymmetry": 0.0, "isotope": "2H", "quadrupole_coupling_size_MHz": 0.06, "highest_NQR_line_MHz": 0.045}}}, "ground_state": {"method": "r²SCAN", "program": "our DFT code", "energy_above_hull_meV_per_atom": 0, "magnetic_order": "none"}, "notes_on_the_results": {"notes": ["At Pd and H, a coarser mesh of k-points may change the gradient by up to a quarter, or by 0.04 × 10²¹ V/m² where it is small."]}, "run_times": {"this_property": ["Our DFT code, r²SCAN single point with electric field gradients (5 atoms, 6,561 k-points): 5 s on 16 vCPUs (AMD EPYC).", "Our DFT code, r²SCAN single point with electric field gradients (5 atoms, 2,700 k-points): 7 s on 4 vCPUs (AMD EPYC).", "Together these used 1.8 vCPU-minutes."]}}